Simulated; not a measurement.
{"formula": "MgZnS2", "space_group": "Pna2_1", "property": "lattice thermal conductivity", "of": {"temperature_K": 600}, "method": {"name": "the phonons' Boltzmann equation with three-phonon, four-phonon and isotope scattering, and wave-like tunnelling between branches, on forces from r²SCAN", "program": "The DFT code, phono3py 4.13 and FourPhonon 1.3, with our own scripts for the force constants", "known_error": "In our test of r²SCAN near 300 K on 44 crystals that are bonded in three dimensions, it lay typically 13% above single crystals' measured values and 50% above polycrystals', and one in ten was off by a factor of 2."}, "notes": ["Mg and Zn are ordered here on sites with like surroundings, over which a real sample may mix them at random. The conductivity is the ordered model's. Scattering by disorder is left out, so the disordered alloy's may be several times lower, above all where it mixes unlike masses.", "The conductivity is a mean over directions, for the perfect lattice as it is at 0 K, whether or not that survives to this temperature.", "The force constants were fitted to the forces in 86 randomly displaced supercells, with Born charges found by perturbation theory with r²SCAN.", "The strongest bonds set the cubic forces' share, which says little of a loosely held atom.", "The carriers' medians are weighted by the heat that each mode carries, and that of the free path needn't be the product of the other two. These medians follow whichever modes still carry the heat, so more scattering can raise them.", "Branches are counted from the lowest at each wavevector.", "The phonons' mesh has 441 wavevectors, and a listed mode's share of the heat is that of all its equivalent wavevectors together. The modes nearest Γ also stand for the longer waves that the mesh misses, so their shares, and those of the lowest frequencies, depend on the mesh. The four-phonon rates are sampled at random, so the lifetime and share of a mode that is scattered mostly that way can be far off.", "Tunnelling between branches is in the conductivity, and is left out of the shares of the heat and of the medians.", "The grains' walls are taken to scatter every phonon. The values by axis within one grain have the bulk crystal's tunnelling.", "An element's sites are numbered in the order in which the structure lists them.", "Wavevectors q are in the reciprocal axes of the conventional cell.", "The remaining notes are on the crystal's structure and ground state.", "The gap in r²SCAN is typically 20 to 30% too narrow, by our tests."], "structure": {"cell": {"a": 6.774, "b": 7.842, "c": 6.363}, "sites": [["Mg", "4a", 0.0871, 0.1236, 0], ["Zn", "4a", 0.0802, 0.6258, 0.0021], ["S", "4a", 0.0743, 0.6183, 0.3703], ["S", "4a", 0.091, 0.1321, 0.3857]], "relaxed_in": "r²SCAN", "starting_structure": "a calculated one from the Alexandria database"}, "values": {"conductivity_W_per_m_K": 5.8, "conductivity_by_axis_W_per_m_K": {"a": 5.5, "b": 5.7, "c": 6.2}, "isotopically_pure_conductivity_W_per_m_K": 5.8, "conductivity_in_100_nm_grains_W_per_m_K": 3.3, "conductivity_by_axis_within_one_100_nm_grain_W_per_m_K": {"a": 3.1, "b": 3.2, "c": 3.6}, "frequency_below_which_heat_is_carried_in_100_nm_grains_cm-1": {"50%": 62, "90%": 149}, "percent_of_heat_by_the_lowest_three_branches_in_100_nm_grains": 63, "lattice_thermal_diffusivity_mm2_per_s": 3.0, "isochoric_heat_capacity_MJ_per_m3_K": 1.9, "heat_carriers": {"median_free_path_nm": 74, "median_speed_km_per_s": 2.7, "median_lifetime_ps": 24, "percent_of_heat_capacity_that_carries_half_the_heat": 0.57}, "frequency_below_which_heat_is_carried_cm-1": {"50%": 46, "90%": 121}, "percent_of_heat_by_frequency_cm-1": {"0 to 40": 40, "40 to 60": 26, "60 to 80": 15, "80 to 100": 6, "100 to 120": 3, "120 to 140": 3, "140 to 160": 2, "over 160": 5}, "percent_of_heat_by_branch": {"1": 30, "2": 28, "3": 20, "4": 3, "5": 2, "6": 1, "7 to 48": 16}, "modes_that_carry_the_most_heat": [{"branch": 3, "at": "q = (0, 1/7, 0)", "equivalent_wavevectors": 2, "frequency_cm-1": 35, "speed_km_per_s": 5.6, "lifetime_ps": 52, "percent_of_heat": 2.9}, {"branch": 2, "at": "q = (1/7, 1/7, 1/9)", "equivalent_wavevectors": 8, "frequency_cm-1": 32, "speed_km_per_s": 3.0, "lifetime_ps": 53, "percent_of_heat": 2.9}, {"branch": 1, "at": "q = (1/7, 1/7, 1/9)", "equivalent_wavevectors": 8, "frequency_cm-1": 30, "speed_km_per_s": 2.8, "lifetime_ps": 59, "percent_of_heat": 2.7}, {"branch": 3, "at": "q = (0, 0, 1/9)", "equivalent_wavevectors": 2, "frequency_cm-1": 37, "speed_km_per_s": 6.2, "lifetime_ps": 40, "percent_of_heat": 2.6}, {"branch": 3, "at": "q = (0, 1/7, 1/9)", "equivalent_wavevectors": 4, "frequency_cm-1": 48, "speed_km_per_s": 5.5, "lifetime_ps": 27, "percent_of_heat": 2.4}, {"branch": 3, "at": "q = (1/7, 0, 0)", "equivalent_wavevectors": 2, "frequency_cm-1": 41, "speed_km_per_s": 5.6, "lifetime_ps": 33, "percent_of_heat": 2.2}, {"branch": 3, "at": "q = (1/7, 1/7, 1/9)", "equivalent_wavevectors": 8, "frequency_cm-1": 62, "speed_km_per_s": 5.2, "lifetime_ps": 14, "percent_of_heat": 2.1}, {"branch": 1, "at": "q = (1/7, 0, 1/9)", "equivalent_wavevectors": 4, "frequency_cm-1": 26, "speed_km_per_s": 2.8, "lifetime_ps": 82, "percent_of_heat": 2.1}], "heat_capacity_weighted_anharmonic_linewidth_percent_of_frequency": 2.6, "cubic_forces_at_classical_thermal_displacements_percent_of_harmonic": 30, "four_phonon_percent_of_heat_carrying_phonons_scattering": 16, "tunnelling_percent_of_conductivity": 5}, "ground_state": {"method": "r²SCAN", "program": "dft", "energy_above_hull_meV_per_atom": 23, "magnetic_order": "none"}, "notes_on_the_results": {"notes": ["The conductivity would be 18% higher without four-phonon scattering, and 1% lower in the relaxation-time approximation.", "Our own correction for the longest sound waves, which phono3py's mesh samples poorly, gives 15% of the conductivity.", "Tunnelling isn't calculated again for the mean values without four-phonon scattering, with one isotope of each element and in grains, but is held at 0.26 W/(m K).", "By the fitted force constants, the lowest optical mode at Γ is 76 cm⁻¹, moving the atoms mostly along b, with 53% of its kinetic energy on Zn, 34% on S (17% on S1 and 16% on S2) and 14% on Mg; and the lowest mode of the waves that double the cell, at q = (0, 1/2, 0), is 58 cm⁻¹, moving the atoms mostly along c, with 51% of its kinetic energy on Zn, 36% on S (20% on S1 and 16% on S2) and 13% on Mg.", "A separate calculation of its harmonic spectrum, by frozen waves, found no imaginary mode at its own wavevectors."]}, "run_times": {"this_property": ["Drawing of randomly displaced supercells: 2 s on 4 vCPUs (AMD EPYC).", "r²SCAN single point, 90 runs: from 9 s (64 atoms, 4 k-points) to 85 s (80 atoms, 12 k-points) on 16 vCPUs (AMD EPYC), summing to 29 min.", "r²SCAN DFPT permittivity and Born charges with their ground state (16 atoms, 36 k-points, further k-points of its own for the field's response): 34 s on 16 vCPUs (AMD EPYC).", "phono3py and FourPhonon, phonon Boltzmann transport with three-phonon scattering and randomly sampled four-phonon processes, after a fit of force constants to given forces (16 atoms, 441 three-phonon q-points): 3.4 min on 16 vCPUs (Intel Xeon).", "Together these used 8.8 vCPU-hours."]}}